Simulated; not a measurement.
{"formula": "HfZr5Ga3", "space_group": "P6_3/mcm", "property": "relaxed structure and formation energy", "method": {"name": "r²SCAN", "program": "dft", "known_error": "On alloys and other crystals with few anions or none in our tests, it missed measured formation enthalpies by 0.05 eV per atom and volumes by 1.5% on average. Its competing phases and elements may have used any of our builds. Put on one zero, their energies agreed within 0.13 meV per atom in nine of ten, but about one magnetic run in fifty ended in another state."}, "notes": ["A learned potential took the relaxation's first steps, and DFT finished it. No distortion of lower symmetry was looked for, except any that an order of spins or orbitals brings, so the crystal may be unstable against one.", "The values with spin–orbit coupling rest on a further run, with no atom moved. All the others leave it out.", "The hull is built from a list of measured and predicted phases of these elements, in the same method. Most of those were relaxed by a learned potential and then loosely by DFT, which in a few left the potential's cell as it was.", "In our tests the cohesive energies of 22 transition metals missed by 0.4 eV per atom on average, and a compound carries its elements' errors in proportion.", "The states at the Fermi level are averaged over about 0.1 eV.", "A label such as Zr1 counts that element's sites, in the structure's order.", "The formation energy is relative to hcp Hf, ω-Zr (lower in r²SCAN than its usual form) and α-Ga.", "Our list of phases has no other structure of this formula, so none was compared."], "structure": {"cell": {"a": 8.4, "c": 5.846}, "sites": [["Hf", "2b", 0, 0, 0], ["Zr", "4d", "1/3", "2/3", 0], ["Zr", "6g", 0.333, 0, 0.25], ["Ga", "6g", 0.6673, 0, 0.25]], "relaxed_in": "r²SCAN", "before_relaxation": {"source": "a calculated one from the Alexandria database", "space_group": "P6_3/mcm", "cell": {"a": 8.436, "c": 5.864}, "sites": [["Hf", "2b", 0, 0, 0], ["Zr", "4d", "1/3", "2/3", 0], ["Zr", "6g", 0.3325, 0, 0.25], ["Ga", "6g", 0.6665, 0, 0.25]]}}, "values": {"formation_energy_eV_per_atom": -0.467, "energy_above_hull_meV_per_atom": 54, "cohesive_energy_eV_per_atom": 5.28, "band_gap_eV": 0.0, "states_at_fermi_level_per_eV_per_atom": 0.9, "unenhanced_sommerfeld_coefficient_mJ_per_K2_per_mol_of_atoms": 2.12, "density_g_per_cm3": 7.85, "volume_Å3_per_atom": 19.84, "magnetic_order": "none", "formation_energy_with_spin_orbit_eV_per_atom": -0.467, "band_gap_with_spin_orbit_eV": 0.0, "states_at_fermi_level_with_spin_orbit_per_eV_per_atom": 0.9, "dimensions_of_bonding": 3, "is_polar": false, "nearest_neighbours_Å": {"Zr–Ga": 2.8, "Hf–Hf": 2.92, "Zr–Zr": 2.92}, "neighbours": {"Hf": "2 Hf at 2.92 Å, 6 Ga at 3.15 Å and 6 Zr at 3.16 Å", "Zr1": "8 Zr (2 at 2.92 and 6 at 3.16 Å) and 6 Ga at 3.16 Å", "Zr2": "5 Ga (2 at 2.80, 1 at 2.81 and 2 at 2.92 Å), 2 Hf at 3.16 Å and 4 Zr at 3.16 Å", "Ga": "9 Zr at 2.80 to 3.16 Å and 2 Hf at 3.15 Å"}, "lowest_mixture_of_other_formulas": [{"formula": "Zr3Ga2", "space_group": "P4/mbm", "share_of_atoms": 0.556, "formation_energy_eV_per_atom": -0.619, "structure_is_from": "the Materials Project"}, {"formula": "Zr2Ga", "space_group": "I4/mcm", "share_of_atoms": 0.333, "formation_energy_eV_per_atom": -0.53, "structure_is_from": "the Materials Project"}, {"formula": "Hf", "share_of_atoms": 0.111}], "energy_above_that_mixture_meV_per_atom": 54}, "notes_on_the_results": {"notes": ["Weak moments appear on a coarse mesh of k-points, but not on the finest."]}, "run_times": {"relaxation_and_ground_state": ["The learned potential PET-MAD, first guess at the structure, which DFT may not use (18 atoms): 14 s on 4 vCPUs (AMD EPYC).", "r²SCAN single point, 2 runs (18 atoms): 34 s (150 k-points, light settings) and 51 s (36 k-points, spin-polarised) on 4 vCPUs (Intel Xeon).", "r²SCAN single point, 18 runs (spin-polarised): from 8 s (18 atoms, 150 k-points, light settings) to 1.9 min (36 atoms, 108 k-points, light settings) on 16 vCPUs, summing to 9.0 min.", "r²SCAN relaxation, 2 runs (18 atoms, 175 k-points, spin-polarised, 5 steps): 42 to 56 s each on 16 vCPUs (Intel Xeon).", "r²SCAN single point with band energies (18 atoms, 175 k-points, bands at 78 k-points): 30 s on 16 vCPUs (Intel Xeon).", "r²SCAN single point with density of states (18 atoms, 80 k-points, 640-point k-mesh for the density of states): 10 s on 16 vCPUs (AMD EPYC).", "r²SCAN+SOC single point with density of states (18 atoms, 80 k-points, 640-point k-mesh for the density of states): 63 s on 16 vCPUs (Intel Xeon).", "Together these used 3.4 vCPU-hours."]}}